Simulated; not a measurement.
{"formula": "Rb2Na2IrO4", "space_group": "P2_1/c", "property": "electric field gradients and quadrupole couplings", "method": {"name": "r²SCAN", "program": "dft", "known_error": "These runs use the DFT code's usual PAW data, as the ground state did."}, "notes": ["The gradients are for atoms at rest. Vzz is the tensor's principal value of largest size. A coupling is the size of eQVzz/h, for the isotope's tabulated quadrupole moment Q (Stone, IAEA, INDC(NDS)-0833, 2021). A site's number counts its element's sites in the structure's order.", "Spin–orbit coupling is left out, which can move the gradients at and beside Ir. In our tests it moved some heavy elements' by next to nothing, and Bi's in Bi₂Se₃ by over half.", "The gradients are those of the magnetic state, whose order, uneven filling of the orbitals or slight distortion can give a site a gradient or an asymmetry that the structure's symmetry forbids. Where it makes a site's atoms differ, the largest is given. An NQR line leaves out the hyperfine field of that order, which would split it.", "The gradient at Ir depends on how its open d shell is filled, which spin–orbit coupling, left out here, can change. In our tests on four salts of Fe with nearly degenerate d orbitals, the splittings were mostly 1.6 to 3 times too large.", "The remaining notes are on the crystal's structure and ground state.", "With spin–orbit coupling a gap in r²SCAN is usually too narrow, so it needn't be nearer the real one than the gap without.", "The magnetic orders were compared without spin–orbit coupling, which is strong on Ir, and can change which is lowest.", "r²SCAN can choose the wrong magnetic order, or give one to a crystal that really has none."], "caution": "Some of these results are doubtful; see the notes after them.", "values": {"sites": {"Rb1": {"Vzz_1e21_V_per_m2": -4.72, "asymmetry": 0.79, "isotope": "87Rb", "quadrupole_coupling_size_MHz": 15.2, "highest_NQR_line_MHz": 8.38}, "Rb2": {"Vzz_1e21_V_per_m2": -6.38, "asymmetry": 0.37, "isotope": "87Rb", "quadrupole_coupling_size_MHz": 20.6, "highest_NQR_line_MHz": 10.5}, "Na1": {"Vzz_1e21_V_per_m2": -1.17, "asymmetry": 0.84, "isotope": "23Na", "quadrupole_coupling_size_MHz": 2.95, "highest_NQR_line_MHz": 1.64}, "Na2": {"Vzz_1e21_V_per_m2": -1.37, "asymmetry": 0.4, "isotope": "23Na", "quadrupole_coupling_size_MHz": 3.44, "highest_NQR_line_MHz": 1.76}, "Ir": {"Vzz_1e21_V_per_m2": 53.1, "asymmetry": 0.11, "Vzz_axis": "at 89° to its shortest bond (to O)", "isotope": "191Ir", "quadrupole_coupling_size_MHz": 1047, "highest_NQR_line_MHz": 525}, "O1": {"Vzz_1e21_V_per_m2": -6.47, "asymmetry": 0.24, "isotope": "17O", "quadrupole_coupling_size_MHz": 4.0, "highest_NQR_line_MHz": 1.19}, "O2": {"Vzz_1e21_V_per_m2": -6.77, "asymmetry": 0.31, "isotope": "17O", "quadrupole_coupling_size_MHz": 4.19, "highest_NQR_line_MHz": 1.23}, "O3": {"Vzz_1e21_V_per_m2": -6.81, "asymmetry": 0.22, "isotope": "17O", "quadrupole_coupling_size_MHz": 4.21, "highest_NQR_line_MHz": 1.25}, "O4": {"Vzz_1e21_V_per_m2": -7.16, "asymmetry": 0.24, "isotope": "17O", "quadrupole_coupling_size_MHz": 4.43, "highest_NQR_line_MHz": 1.32}}}, "structure": {"cell": {"a": 6.276, "b": 10.962, "c": 9.789, "beta": 115.68}, "sites": [["Rb", "4e", 0.1472, 0.1325, 0.2723], ["Rb", "4e", 0.1763, 0.6328, 0.0057], ["Na", "4e", 0.0642, 0.1095, 0.9113], ["Na", "4e", 0.4417, 0.6115, 0.4096], ["Ir", "4e", 0.4913, 0.1332, 0.7375], ["O", "4e", 0.2317, 0.0479, 0.746], ["O", "4e", 0.2465, 0.7214, 0.7631], ["O", "4e", 0.2832, 0.2284, 0.5689], ["O", "4e", 0.2915, 0.5445, 0.5869]], "relaxed_in": "r²SCAN", "starting_structure": "a calculated one from the Materials Project"}, "ground_state": {"method": "r²SCAN", "program": "dft", "energy_above_hull_meV_per_atom": 0, "magnetic_order": "antiferromagnetic"}, "notes_on_the_results": {"notes": ["Among the atoms of Ir, Vzz lies along 2 different directions.", "By Löwdin's projections in the DFT code, Ir's d orbitals hold 6.99 electrons, and dxy + dx²−y² − (dxz + dyz)/2 − dz² is −0.77, with z along the axis of Vzz. These counts move charge from anions to cations, so they compare only between sites with like neighbours, and to about 0.03 electron. A positive imbalance makes Vzz more positive, but uneven p orbitals, which aren't counted, often outweigh it.", "The gradient at Ir is less sure than the known error says.", "Where the asymmetry is near 1, Vzz's sign and axis say little.", "The remaining notes are on the crystal's structure and ground state.", "The ground state's band edges weren't searched for again with spin–orbit coupling, so its gap with that may be too wide.", "Without a U, the gap in r²SCAN of a compound with moments on an open d shell can be several times too narrow."]}, "run_times": {"this_property": ["r²SCAN single point with electric field gradients (72 atoms, 36 k-points, spin-polarised): 2.4 min on 16 vCPUs (Intel Xeon).", "r²SCAN single point (72 atoms, 36 k-points, spin-polarised): 1.9 min on 16 vCPUs (AMD EPYC).", "Together these used 69 vCPU-minutes."]}}